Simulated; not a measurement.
{"reaction": "[Ga(NH₃)(H₂O)₅]³⁺ + NH₃ ⇌ [Ga(NH₃)₂(H₂O)₄]³⁺ + H₂O", "what": "Binding of NH₃, to give Ga(III) with 2 × ammonia, at a net charge of +3", "ligand": {"name": "ammonia", "as_a_neutral_molecule": "NH₃", "SMILES_without_its_movable_protons,_and_with_its_donors_numbered": "[NH3:1]"}, "about": "An equilibrium in water at 25 °C and infinite dilution, of the sort that decides what wet etches, cleans and polishes dissolve and keep in solution. A complex here has one central atom, and is given in its lowest form found, with whatever number of bound waters that has. Ions and ligands are crossed to fill series, so many of these species would really precipitate, polymerise or react further, or form too slowly to be seen, and none of that is considered.", "series": ["Binding of NH₃, to give M(III) with 2 × ammonia, at a net charge of +3", "Binding of L, with a charge of 0, to give Ga(III) with 2 × L, at a net charge of +3", "Binding of NH₃, to give Ga(III) with n × ammonia, at a net charge of +3"], "method": {"solvent": "There are two models of the water, both inside a continuum. The fuller one gives each solute 12 explicit outer waters, beyond any that are bound to its centre. The other has no outer waters. The continuum has no hydrogen bonds, and hydrates small or highly charged ions too weakly, so without outer waters a reaction that neutralises charge is often too favourable by many powers of ten.", "structures": "The learned potential OrbMol-v2, with a cheap continuum and corrections from DFT, searched the number of bound waters, the donors, the protons' places, the shape and the conformation. The lowest forms were then relaxed in B3LYP-D4 by PySCF, in C-PCM water with SMD's radii, with def2-SVP on H to F, def2-TZVP on heavier atoms (less the main groups' f functions), and diffuse functions on N, chalcogens and halogens. They were ranked by their free energy in ωB97M-V, the main method, less 8 kJ/mol for each bound water, which is our estimate of its gain from outer waters. The lowest was given outer waters, as were any close second and any likely form with one or two more bound waters, which may last only among outer ones. The lowest of those was then taken, by that method and the potential's vibrations, or by DFT's own where those were in doubt. It's used in every method. The model with no outer waters uses the form from which that cluster was begun, which needn't be its own lowest. Except under its clusters, a species is described below as it is with no outer waters.", "outer_waters": "The learned potential searched about 250 arrangements of the outer waters on that form, and B3LYP-D4 relaxed the whole of the likeliest cluster in which the solute keeps its protons and ligands. Its vibrations are from one-sided differences of DFT's forces, less the potential's estimate of their anharmonic error. A solute X has the chemical potential of X(H₂O)₁₂, less that of (H₂O)₁₂ at a twelfth of the liquid's concentration. One minimum so stands for the liquid's many arrangements. Bound waters may come off as it relaxes, which leaves more than 12 outer ones, and those further ones are subtracted at water's own chemical potential. The solute's conformation isn't searched again among the waters, so it may keep an inner hydrogen bond that they would really open. A free ligand, or an ion with only water's ligands, usually has the mean of two or three independent searches. Any CCSD(T) value with outer waters is ωB97M-V's, plus what CCSD(T) changes in the reaction without them, in which each proton is for this counted as H₃O⁺ less H₂O. There is none if a species has another form among the waters.", "free_energies": "All methods share the terms for nuclear motion: a rigid rotor with B3LYP-D4's unscaled harmonic vibrations, from differences of its forces, with Grimme's free-rotor entropy for modes under about 100 cm⁻¹. Small imaginary wavenumbers, which waters' nearly free turns often give, count as real. The terms include the spin's multiplicity and the symmetry number, which for a complex and its clusters is that of its donors on the nearest ideal polyhedron, halved if it's chiral and its ligand isn't. A linear complex has the whole molecule's, if that is larger. Other forms, conformers and orbital degeneracy aren't counted. Solutes are at 1 mol/L, and water is the pure liquid.", "energies": "Final energies are single points by PySCF, in the def2-TZVPD basis with density fitting, in SMD's continuum of water at 25 °C, with SMD18's radii for Br and I and at least 2 Å for each metal. Elements past Kr have def2's scalar-relativistic core potentials, and there is no other relativity, no spin–orbit coupling and no counterpoise correction. The second continuum is C-PCM, with 1.2 times the van der Waals radii (1.32 Å for H, and at least 2.4 Å for metals) and no surface tensions. The values in a vacuum are on the same structures. There most ions with two or more negative charges don't bind their last electrons, which only the basis holds in. CCSD(T) is a composite estimate of its basis limit in a vacuum, with ωB97M-V's solvation energy added: Hartree–Fock in quadruple zeta, MP2's correlation extrapolated from triple and quadruple zeta (both by PySCF), and Psi4's DLPNO-CCSD(T) less its local MP2 in triple zeta, with its normal cut-offs, but for a tight one on pairs and looser ones on triples. The bases are jun-cc-pV(n+d)Z for H, B to F and Al to Cl, cc-pwCVnZ for the d block, and aug-cc-pwCVnZ less its highest diffuse shell for the heavier p block, with core potentials from Cu on. The d block's outer cores and the heavier p block's d shells are correlated, and other cores are frozen. On 14 small reactions of ours, the local approximation was 0.014 eV (0.6% of their mean size) from canonical CCSD(T) on average, and at most 0.04 eV (3%), and bound every complex a little too weakly.", "water": "With outer waters, a water molecule's chemical potential is the step from (H₂O)₁₂ to (H₂O)₁₃, by the means of about 16 searches of each. Without them, it's that of one molecule in the continuum, at 55.34 mol/L.", "properties": "Charges, spins and Wiberg's bond orders are of ωB97M-V's orbitals in SMD, in intrinsic atomic orbitals that are built on the free atoms' Hartree–Fock orbitals. The frontier levels are that calculation's too, where the lowest empty one is often a diffuse state, and the dipole is about the centre of mass.", "tests": "Of 464 species that were searched again with twice the starts, 13 came out over 14 kJ/mol lower with outer waters, which is 2.5 powers of ten in a constant, and 13 as much higher. The largest fall was 25 kJ/mol. Of 925 searches of outer waters on ions that had several, 1 ended over 25 kJ/mol above their middle one, or the lower of two. Such a stray is left out, but wouldn't be noticed in a complex with a ligand, which nearly always has only one. In 189 reactions with no outer waters, ωB97M-V/def2-QZVPPD was 2.9 kJ/mol from the main method on average (4.2% of their free energies' mean size). In 189 reactions with no outer waters, ωB97M-V by Psi4 was 0.9 kJ/mol from the main method on average (1.3% of their free energies' mean size).", "runs": "The runs below include those on rival forms, whose warnings needn't apply to the forms that are used."}, "results": [{"model": "with 12 outer waters", "equation": "[Ga(NH₃)(H₂O)₅]³⁺ + NH₃ ⇌ [Ga(NH₃)₂(H₂O)₄]³⁺ + H₂O", "known_error": "Against 553 binding constants that were measured, or follow from measured constants, ωB97M-V's values with 12 outer waters were 2.5 powers of ten off on average (50% of their mean size), with a mean error of +1.8. The other methods' average misses were: PBE0-D3(BJ) 3.3, r²SCAN-D4 2.9, CCSD(T) 2.5 (on 131). Between like-charged cases that differ only in the ion or the ligand, the 2741 changes were off by 67% of their measured mean size, and 92% of the 1754 of a power of ten or more had the right sign. Within one oxidation state, the 2708 changes were off by 67% of their measured mean size, and 92% of the 1736 of a power of ten or more had the right sign. The check of ωB97M-V, whose marks were 2 powers of ten, 50% and 85%, was missed. For the 270 with a ligand that we class, like this one, as binding by one donor, the mean error was +0.3, with a standard deviation of 1.9. For the 7 with this ion, the mean error was +3.3, with a standard deviation of 3.2. For the 23 with this ligand, the mean error was +1.3, with a standard deviation of 1.1. Too few have this case's charges to give an error for those.", "scatter": "Independent searches of one solute's outer waters scatter by about 6 kJ/mol, which here is a standard deviation of about 1.5 in the value.", "log₁₀ K of binding": {"ωB97M-V": 4.4, "PBE0-D3(BJ)": 4.6, "r²SCAN-D4": 3.8, "CCSD(T)": 4.8}, "agreement": "The 4 methods agree in sign, and span 1.0, or 23% of ωB97M-V's value. They share the structures and the model of the water, whose errors aren't in that spread."}, {"model": "with no outer waters", "equation": "[Ga(NH₃)(H₂O)₅]³⁺ + NH₃ ⇌ [Ga(NH₃)₂(H₂O)₄]³⁺ + H₂O", "known_error": "Against 553 binding constants that were measured, or follow from measured constants, ωB97M-V's values with no outer waters were 9.3 powers of ten off on average (185% of their mean size), with a mean error of +9.3. The other methods' average misses were: PBE0-D3(BJ) 10.0, r²SCAN-D4 10.1, LC-ωPBE-D3(BJ) 10.4, CCSD(T) 9.1 (on 188). Between like-charged cases that differ only in the ion or the ligand, the 2741 changes were off by 121% of their measured mean size, and 93% of the 1754 of a power of ten or more had the right sign. Within one oxidation state, the 2708 changes were off by 120% of their measured mean size, and 93% of the 1736 of a power of ten or more had the right sign. The check of ωB97M-V, whose marks were 2 powers of ten, 50% and 85%, was missed. For the 270 with a ligand that we class, like this one, as binding by one donor, the mean error was +6.9, with a standard deviation of 5.1. For the 7 with this ion, the mean error was +16.2, with a standard deviation of 8.6. For the 23 with this ligand, the mean error was +3.0, with a standard deviation of 1.5. Too few have this case's charges to give an error for those.", "log₁₀ K of binding": {"ωB97M-V": 7.5, "PBE0-D3(BJ)": 8.4, "r²SCAN-D4": 7.6, "LC-ωPBE-D3(BJ)": 8.5, "CCSD(T)": 7.8}, "agreement": "The 5 methods agree in sign, and span 1.0, or 13% of ωB97M-V's value. They share the structures and the model of the water, whose errors aren't in that spread.", "in_another_continuum": {"ωB97M-V in C-PCM": 9.4}}], "free_energy's_parts_kJ_per_mol": {"ωB97M-V energy in a vacuum": -80.3, "ωB97M-V SMD solvation": 28.1, "B3LYP-D4 nuclear motion, with spin and symmetry": 9.4, "total with no outer waters": -42.8, "ωB97M-V change to the model with outer waters": 17.5, "total with 12 outer waters": -25.3}, "species": [{"species": "[Ga(NH₃)(H₂O)₅]³⁺", "spin": "singlet", "coordination_number": 6, "shape": "octahedral", "opposite_each_other": ["H₂O and H₂O", "H₂O and H₂O", "H₂O and NH₃"], "bonds_to_the_centre": [{"donor": "NH₃", "B3LYP-D4_lengths_Å": [2.003], "ωB97M-V_bond_orders": [0.49]}, {"donor": "H₂O", "B3LYP-D4_lengths_Å": [2.015, 2.019, 2.02, 2.02, 2.026], "ωB97M-V_bond_orders": [0.4, 0.4, 0.39, 0.39, 0.39]}], "ωB97M-V_charges_e": {"Ga": 1.42, "NH₃": 0.33, "H₂O, on average": 0.25}, "most_positive_proton": {"on": "O", "ωB97M-V_charge_e": 0.457, "B3LYP-D4_bond_length_Å": 0.974}, "ωB97M-V_levels_eV": {"highest filled": -13.101, "lowest empty": 0.067}, "ωB97M-V_dipole_D": 4.71, "ωB97M-V_SMD_solvation_energy_kJ_per_mol": -1970.2, "CCSD_T1_diagnostic": 0.0098, "B3LYP-D4_zero_point_energy_kJ_per_mol": 436.4, "symmetry_number": 4, "searched": {"relaxations by the learned potential": 264, "constitutions ranked by DFT": 5, "forms that DFT began to relax": 4}, "its_clusters_with_outer_waters": [{"hydrogen_bonds_given_to_the_outer_waters": 12, "hydrogen_bonds_taken_from_them": 3, "ωB97M-V_charge_on_them_e": 0.87, "B3LYP-D4_bonds_to_the_centre_Å": {"NH₃": [2.039], "H₂O": [1.993, 2.009, 2.026, 2.03, 2.033]}, "ωB97M-V_chemical_potential_less_that_with_no_outer_waters_kJ_per_mol": -76.2}]}, {"species": "NH₃", "spin": "singlet", "most_positive_proton": {"on": "N", "ωB97M-V_charge_e": 0.304, "B3LYP-D4_bond_length_Å": 1.023}, "ωB97M-V_most_negative_donor's_charge_e": -0.91, "ωB97M-V_levels_eV": {"highest filled": -10.225, "lowest empty": 1.528}, "ωB97M-V_dipole_D": 2.06, "ωB97M-V_SMD_solvation_energy_kJ_per_mol": -13.8, "CCSD_T1_diagnostic": 0.0081, "B3LYP-D4_zero_point_energy_kJ_per_mol": 88.7, "symmetry_number": 3, "searched": {"relaxations by the learned potential": 88, "constitutions ranked by DFT": 1, "forms that DFT began to relax": 1}, "its_clusters_with_outer_waters": [{"hydrogen_bonds_given_to_the_outer_waters": 0, "hydrogen_bonds_taken_from_them": 1, "ωB97M-V_charge_on_them_e": -0.11, "ωB97M-V_chemical_potential_less_that_with_no_outer_waters_kJ_per_mol": 13.4}, {"hydrogen_bonds_given_to_the_outer_waters": 0, "hydrogen_bonds_taken_from_them": 1, "ωB97M-V_charge_on_them_e": -0.12, "ωB97M-V_chemical_potential_less_that_with_no_outer_waters_kJ_per_mol": 7.4}, {"hydrogen_bonds_given_to_the_outer_waters": 1, "hydrogen_bonds_taken_from_them": 1, "ωB97M-V_charge_on_them_e": -0.1, "ωB97M-V_chemical_potential_less_that_with_no_outer_waters_kJ_per_mol": 12.0}]}, {"species": "[Ga(NH₃)₂(H₂O)₄]³⁺", "spin": "singlet", "coordination_number": 6, "shape": "octahedral", "opposite_each_other": ["H₂O and H₂O", "H₂O and NH₃", "H₂O and NH₃"], "bonds_to_the_centre": [{"donor": "NH₃", "B3LYP-D4_lengths_Å": [2.024, 2.025], "ωB97M-V_bond_orders": [0.49, 0.48]}, {"donor": "H₂O", "B3LYP-D4_lengths_Å": [2.038, 2.039, 2.047, 2.051], "ωB97M-V_bond_orders": [0.38, 0.38, 0.38, 0.37]}], "ωB97M-V_charges_e": {"Ga": 1.38, "NH₃, on average": 0.33, "H₂O, on average": 0.24}, "most_positive_proton": {"on": "O", "ωB97M-V_charge_e": 0.454, "B3LYP-D4_bond_length_Å": 0.974}, "ωB97M-V_levels_eV": {"highest filled": -12.607, "lowest empty": 0.121}, "ωB97M-V_dipole_D": 3.95, "ωB97M-V_SMD_solvation_energy_kJ_per_mol": -1925.1, "CCSD_T1_diagnostic": 0.0096, "B3LYP-D4_zero_point_energy_kJ_per_mol": 471.5, "symmetry_number": 2, "searched": {"relaxations by the learned potential": 352, "constitutions ranked by DFT": 10, "forms that DFT began to relax": 10}, "B3LYP-D4_harmonic_wavenumbers_cm⁻¹": "51 73 89 118 128 136 142 160 166 186 190 204 204 228 229 318 326 389 408 448 466 475 490 494 504 686 701 709 731 747 749 755 778 1296 1297 1571 1576 1577 1580 1591 1604 1611 1615 3431 3434 3534 3535 3538 3539 3715 3717 3719 3722 3787 3788 3790 3793", "B3LYP-D4_atoms_Å": "Ga 0.000 0.000 0.000; N -1.688 0.356 -1.061; H -1.984 -0.458 -1.611; H -2.472 0.599 -0.446; H -1.570 1.135 -1.718; N -0.109 1.687 1.113; H -0.810 1.610 1.857; H 0.786 1.899 1.567; H -0.361 2.507 0.550; O 1.705 -0.611 0.963; O -0.959 -1.122 1.406; O 1.257 0.913 -1.321; O 0.274 -1.752 -1.023; H -1.182 -2.034 1.148; H 1.563 0.375 -2.072; H 2.497 -0.060 0.831; H 0.184 -1.734 -1.992; H 0.990 1.775 -1.688; H -1.758 -0.750 1.821; H 1.110 -2.212 -0.831; H 1.629 -0.768 1.920", "its_clusters_with_outer_waters": [{"hydrogen_bonds_given_to_the_outer_waters": 11, "hydrogen_bonds_taken_from_them": 2, "ωB97M-V_charge_on_them_e": 0.74, "B3LYP-D4_bonds_to_the_centre_Å": {"NH₃": [2.05, 2.05], "H₂O": [2.004, 2.018, 2.049, 2.054]}, "ωB97M-V_chemical_potential_less_that_with_no_outer_waters_kJ_per_mol": -56.8}], "the_first_cluster's_B3LYP-D4_atoms_Å": "Ga 0.000 0.000 0.000; N -1.429 -0.081 -1.468; H -1.589 -1.036 -1.799; H -2.327 0.251 -1.106; H -1.210 0.486 -2.299; N -0.568 1.892 0.550; H -1.466 1.877 1.050; H 0.118 2.312 1.182; H -0.653 2.519 -0.258; O 1.357 0.086 1.532; O -1.317 -0.898 1.237; O 1.391 0.810 -1.276; O 0.728 -1.820 -0.421; H -0.964 -1.564 1.909; H 1.478 0.276 -2.119; H 2.246 0.395 1.226; H 0.529 -2.220 -1.316; H 1.118 1.726 -1.579; H -1.931 -0.265 1.718; H 1.703 -1.947 -0.259; H 1.551 -0.761 2.014; O 3.335 -2.120 0.149; H 3.695 -1.203 0.121; H 3.923 -2.669 -0.391; O 3.687 0.598 0.234; H 3.110 0.887 -0.505; H 4.390 1.260 0.324; O -2.470 -3.129 -2.661; H -2.740 -2.992 -1.717; H -3.031 -2.535 -3.182; O -2.401 1.244 5.007; H -1.814 1.987 5.220; H -1.961 0.469 5.392; O 2.205 -2.250 2.630; H 2.749 -2.405 1.822; H 2.826 -2.181 3.371; O -2.835 0.944 2.331; H -3.790 0.831 2.214; H -2.692 1.060 3.304; O 0.185 -2.825 -2.818; H 0.582 -3.686 -3.020; H -0.804 -2.958 -2.836; O 0.348 3.086 -2.136; H -0.026 2.650 -2.941; H 0.915 3.803 -2.458; O -0.463 -2.678 2.954; H -0.743 -3.563 2.674; H 0.519 -2.671 2.867; O -0.586 1.370 -4.011; H 0.133 0.699 -4.073; H -0.949 1.469 -4.903; O 1.376 -0.507 -3.588; H 2.181 -0.656 -4.106; H 0.973 -1.397 -3.430; O -3.035 -2.793 -0.013; H -3.945 -2.533 0.194; H -2.473 -2.104 0.403"}], "run_times": ["a search by a learned potential (OrbMol-v2, with a cheap continuum), with single points by B3LYP-D4 in C-PCM water in PySCF, 4 runs (3 to 21 atoms): 18 to 162 s each on 8 vCPUs (AMD EPYC, Intel Xeon).", "relaxation of the likeliest forms by B3LYP-D4 in C-PCM water, in PySCF, 4 runs (20 to 21 atoms): 42 to 669 s each on 8 vCPUs (AMD EPYC, Intel Xeon).", "a search by a learned potential (OrbMol-v2, with a cheap continuum), with single points and forces by B3LYP-D4 in C-PCM water in PySCF, 2 runs (20 to 21 atoms): 149 to 275 s each on 8 vCPUs (AMD EPYC).", "relaxation of the likeliest forms by B3LYP-D4 in C-PCM water, in PySCF, 2 runs (3 to 4 atoms): 17 to 23 s each on 4 vCPUs (AMD EPYC).", "vibrations by B3LYP-D4 in C-PCM water, in PySCF, 2 runs (3 to 4 atoms): 5 to 7 s each on 4 vCPUs (AMD EPYC).", "def2-TZVPD single points in PySCF, in four functionals in SMD water, and in ωB97M-V also in C-PCM and a vacuum, 9 runs (3 to 21 atoms): 11 to 529 s each on 4 vCPUs (AMD EPYC).", "vibrations by B3LYP-D4 in C-PCM water, in PySCF, 3 runs (20 to 21 atoms): 284 to 399 s each on 16 vCPUs (AMD EPYC, Intel Xeon).", "a search of outer waters by a learned potential (OrbMol-v2, with a cheap continuum), 5 runs (40 to 57 atoms): 514 to 984 s each on 32 vCPUs (AMD EPYC, Intel Xeon).", "relaxation with outer waters by B3LYP-D4 in C-PCM water, in PySCF, 5 runs (40 to 57 atoms): 252 to 970 s each on 16 vCPUs (AMD EPYC).", "vibrations with outer waters by B3LYP-D4 in C-PCM water, in PySCF, 7 runs (40 to 57 atoms): 763 to 2,509 s each on 32 vCPUs (AMD EPYC, Intel Xeon).", "def2-TZVPD single points in PySCF, in three functionals in SMD water, 2 runs (56 to 57 atoms): 1,152 to 1,295 s each on 16 vCPUs (AMD EPYC).", "def2-TZVPD single points in PySCF, in three functionals in SMD water, 3 runs (40 atoms): 663 to 699 s each on 8 vCPUs (AMD EPYC)."]}